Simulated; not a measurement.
{"formula": "Ca2YOsO6", "space_group": "P2_1/c", "property": "electric field gradients and quadrupole couplings", "method": {"name": "r²SCAN", "program": "dft", "known_error": "These runs use the DFT code's usual PAW data, as the ground state did."}, "notes": ["The gradients are for atoms at rest. Vzz is the tensor's principal value of largest size. A coupling is the size of eQVzz/h, for the isotope's tabulated quadrupole moment Q (Stone, IAEA, INDC(NDS)-0833, 2021). A site's number counts its element's sites in the structure's order.", "Spin–orbit coupling is left out, which can move the gradients at and beside Os. In our tests it moved some heavy elements' by next to nothing, and Bi's in Bi₂Se₃ by over half.", "We haven't compared a gradient at Os with measurement, so the known error doesn't cover it.", "The gradients are those of the magnetic state, whose order, uneven filling of the orbitals or slight distortion can give a site a gradient or an asymmetry that the structure's symmetry forbids. Where it makes a site's atoms differ, the largest is given. An NQR line leaves out the hyperfine field of that order, which would split it.", "The gradient at Os depends on how its open d shell is filled, which spin–orbit coupling, left out here, can change. In our tests on four salts of Fe with nearly degenerate d orbitals, the splittings were mostly 1.6 to 3 times too large.", "The remaining notes are on the crystal's structure and ground state.", "A non-collinear magnetic order, of which none was calculated, may be lower.", "With spin–orbit coupling a gap in r²SCAN is usually too narrow, so it needn't be nearer the real one than the gap without.", "The magnetic orders were compared without spin–orbit coupling, which is strong on Os, and can change which is lowest.", "r²SCAN can choose the wrong magnetic order, or give one to a crystal that really has none."], "caution": "Some of these results are doubtful; see the notes after them.", "values": {"sites": {"Ca": {"Vzz_1e21_V_per_m2": -2.66, "asymmetry": 0.51, "isotope": "43Ca", "quadrupole_coupling_size_MHz": 2.63, "highest_NQR_line_MHz": 0.548}, "Y": {"Vzz_1e21_V_per_m2": 2.57, "asymmetry": 0.88}, "Os": {"Vzz_1e21_V_per_m2": -3.06, "asymmetry": 0.94, "Vzz_axis": "at 19° to its shortest bond (to O)", "isotope": "189Os", "quadrupole_coupling_size_MHz": 63.7, "highest_NQR_line_MHz": 36.2}, "O1": {"Vzz_1e21_V_per_m2": 6.02, "asymmetry": 0.16, "isotope": "17O", "quadrupole_coupling_size_MHz": 3.72, "highest_NQR_line_MHz": 1.11}, "O2": {"Vzz_1e21_V_per_m2": 5.28, "asymmetry": 0.43, "isotope": "17O", "quadrupole_coupling_size_MHz": 3.27, "highest_NQR_line_MHz": 0.947}, "O3": {"Vzz_1e21_V_per_m2": 5.74, "asymmetry": 0.45, "isotope": "17O", "quadrupole_coupling_size_MHz": 3.56, "highest_NQR_line_MHz": 1.03}}}, "structure": {"cell": {"a": 5.556, "b": 5.78, "c": 9.696, "beta": 124.5}, "sites": [["Ca", "4e", 0.2653, 0.0562, 0.7488], ["Y", "2a", 0, 0, 0], ["Os", "2d", 0.5, 0, 0.5], ["O", "4e", 0.1576, 0.0452, 0.2681], ["O", "4e", 0.2683, 0.6856, 0.0544], ["O", "4e", 0.3836, 0.2169, 0.0623]], "relaxed_in": "r²SCAN", "starting_structure": "a calculated one from the Alexandria database"}, "ground_state": {"method": "r²SCAN", "program": "dft", "energy_above_hull_meV_per_atom": 4, "magnetic_order": "antiferromagnetic"}, "notes_on_the_results": {"notes": ["By Löwdin's projections in the DFT code, Os's d orbitals hold 5.68 electrons, and dxy + dx²−y² − (dxz + dyz)/2 − dz² is 0.00, with z along the axis of Vzz. These counts move charge from anions to cations, so they compare only between sites with like neighbours, and to about 0.03 electron. A positive imbalance makes Vzz more positive, but uneven p orbitals, which aren't counted, often outweigh it.", "Where the asymmetry is near 1, Vzz's sign and axis say little.", "The remaining notes are on the crystal's structure and ground state.", "Without a U, the gap in r²SCAN of a compound with moments on an open d shell can be several times too narrow."]}, "run_times": {"this_property": ["r²SCAN single point with electric field gradients (20 atoms, 150 k-points, spin-polarised): 1.9 min on 4 vCPUs (Intel Xeon).", "r²SCAN single point (20 atoms, 150 k-points, spin-polarised): 63 s on 16 vCPUs (Intel Xeon).", "Together these used 25 vCPU-minutes."]}}